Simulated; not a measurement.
{"formula": "KBaHgAs", "space_group": "F-43m", "property": "relaxed structure and formation energy", "method": {"name": "r²SCAN+rVV10", "program": "dft"}, "notes": ["A learned potential took the relaxation's first steps, and DFT finished it. No distortion of lower symmetry was looked for, except any that an order of spins or orbitals brings, so the crystal may be unstable against one.", "The values with spin–orbit coupling rest on a further run, with no atom moved. All the others leave it out.", "The hull is built from a list of measured and predicted phases of these elements, in the same method. Most of those were relaxed by a learned potential and then loosely by DFT, which in a few left the potential's cell as it was.", "Our list of phases has no other structure of this formula, so none was compared.", "Without spin–orbit coupling, a narrow gap in r²SCAN+rVV10 of a compound of Sb, Te, Hg or Tl can be too wide as well as too narrow."], "values": {"formation_energy_eV_per_atom": -0.782, "energy_above_hull_meV_per_atom": 40, "cohesive_energy_eV_per_atom": 2.52, "band_gap_eV": 0.93, "gap_is_direct": false, "least_direct_gap_eV": 1.32, "density_g_per_cm3": 5.99, "volume_Å3_per_atom": 31.35, "magnetic_order": "none", "formation_energy_with_spin_orbit_eV_per_atom": -0.779, "band_gap_with_spin_orbit_eV": 0.85, "least_direct_gap_with_spin_orbit_eV": 1.02, "dimensions_of_bonding": 3, "is_polar": false, "nearest_neighbours_Å": {"Ba–As": 3.44, "Ba–Hg": 3.44, "K–Hg": 3.44}, "neighbours": {"K": "4 Hg at 3.44 Å, 4 As at 3.44 Å and 6 Ba at 3.97 Å [KAs₄ tetrahedron]", "Ba": "4 Hg at 3.44 Å, 4 As at 3.44 Å and 6 K at 3.97 Å [BaAs₄ tetrahedron]", "Hg": "4 K at 3.44 Å and 4 Ba at 3.44 Å", "As": "4 Ba at 3.44 Å and 4 K at 3.44 Å [AsBa₄K₄ cube]"}, "lowest_mixture_of_other_formulas": [{"formula": "Ba5As4", "space_group": "Cmce", "share_of_atoms": 0.346, "formation_energy_eV_per_atom": -1.375, "structure_is_by_analogy": true}, {"formula": "KHg2", "space_group": "Imma", "share_of_atoms": 0.346, "formation_energy_eV_per_atom": -0.279, "structure_is_from": "the Materials Project"}, {"formula": "KBaAs", "space_group": "P6_3/mmc", "share_of_atoms": 0.173, "formation_energy_eV_per_atom": -1.015, "structure_is_by_analogy": true}, {"formula": "K4HgAs2", "space_group": "R-3m", "share_of_atoms": 0.135, "formation_energy_eV_per_atom": -0.549, "structure_is_from": "the Materials Project"}], "energy_above_that_mixture_meV_per_atom": 40}, "structure": {"cell": {"a": 7.945}, "sites": [["K", "4a", 0, 0, 0], ["Ba", "4b", 0.5, 0.5, 0.5], ["Hg", "4c", 0.25, 0.25, 0.25], ["As", "4d", 0.75, 0.75, 0.75]], "relaxed_in": "r²SCAN+rVV10", "before_relaxation": {"source": "a calculated one from the Alexandria database", "space_group": "F-43m", "cell": {"a": 8.088}, "sites": [["K", "4a", 0, 0, 0], ["Ba", "4b", 0.5, 0.5, 0.5], ["Hg", "4c", 0.25, 0.25, 0.25], ["As", "4d", 0.75, 0.75, 0.75]]}}, "notes_on_the_results": {"notes": ["Through its 4 As, Ba shares corners with 12 Ba (Ba–As–Ba 109°). That count leaves out K and Hg.", "The formation energy is relative to bcc K, bcc Ba, solid Hg and grey As.", "No moments survive from a start with parallel spins.", "The band gap is indirect, from L to a point near k = (0.44, 0, 0). The least direct gap lies at a point near k = (0.44, 0, 0). Here k is in the reciprocal axes of the conventional cell."], "on_the_method": {"known_error": "On compounds with a large volume per atom in our tests, it missed measured formation enthalpies by 0.06 eV per atom and volumes by 1.7% on average. Its competing phases and elements may have used any of our builds. Put on one zero, their energies agreed within 0.13 meV per atom in nine of ten, but about one magnetic run in fifty ended in another state."}}, "run_times": {"relaxation_and_ground_state": ["The learned potential PET-MAD, first guess at the structure, which DFT may not use (4 atoms): 15 s on 4 vCPUs (Intel Xeon).", "r²SCAN+rVV10 single point, 3 runs (4 atoms): from 6 s (4×4×4 k-mesh, spin-polarised) to 7 s (4×4×4 k-mesh) on 4 vCPUs (Intel Xeon), summing to 20 s.", "r²SCAN+rVV10 relaxation (4 atoms, 4×4×4 k-mesh, 4 steps): 8 s on 4 vCPUs (Intel Xeon).", "r²SCAN+rVV10 single point with band energies, 6 runs (4 atoms, 4×4×4 k-mesh): from 9 s (bands at 34 k-points) to 14 s (bands at 32 k-points) on 4 vCPUs (Intel Xeon), summing to 66 s.", "r²SCAN+rVV10+SOC single point with band energies (4 atoms, 4×4×4 k-mesh, bands at 11 k-points): 14 s on 4 vCPUs (Intel Xeon).", "Together these used 8.2 vCPU-minutes."]}}